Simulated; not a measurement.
{"fragment": "F", "formula": "F", "face": "ZrSi₂(021)", "about": "Part of a network of reactions for the thermal atomic layer deposition of ZrSi2 on itself. The slab was cut from the crystal at rev-vdW-DF2's lattice (a = 3.698, b = 14.789, c = 3.674 Å), and is 8.9 Å thick, with its lowest 56% of atoms held and Si outermost. In rev-vdW-DF2 it had the lowest surface energy, by only 2.8%, of 36 endings of 9 low-index faces that aren't polar, each in its smallest cell, at chemical potentials midway between those of the film's equilibria with its two neighbouring solids. In rev-vdW-DF2's tests of this slab with Cl, CO and an adatom, a finer k-mesh than the energies' moved an energy of adsorption by up to 0.02 eV (1.3%), a wider cell (where the site was the same) by 0.03 eV (2.3%), and more held layers by 0.10 eV (7.1%), where the percentages are of those energies' mean size. By rev-vdW-DF2's static energies this ending would take up more Si even at the film's Si-poor limit, so a lone fragment here binds to a face that would probably be partly covered.", "method": "Plane-wave PAW DFT. rev-vdW-DF2 made the structures and vibrations, from starts that learned potentials proposed, and r²SCAN+rVV10, optB88-vdW and RPBE are single points on those structures. optB88-vdW is close kin to rev-vdW-DF2, so their agreement shows little, and RPBE has no dispersion, so it binds large fragments too weakly. A star marks what is adsorbed. Each fragment is alone in its cell on a clean face, where a film that grows is crowded and rough. Energies are electronic, with no zero-point energy unless they say so. The slab is Zr18Si36, with its lowest 30 atoms held, in a cell of 0.92 nm² by 25 Å, with a dipole correction. Its k-mesh is 2×2 shifted for structures and 3×3 for energies, which are extrapolated from a Gaussian smearing of 0.2 eV. Each energy had a search for lower electronic states. rev-vdW-DF2's also tested for a magnet, and the other methods have spin only where it found one. Free molecules and solids were relaxed in rev-vdW-DF2 too, in cells and meshes of their own, and each method has one cutoff for them and the slab. Atoms count as bonded within 1.22 times the sum of their covalent radii plus 0.1 Å, and hollows of different stacking aren't told apart. Wavenumbers are with the slab held still, so by the reduced mass the stretch of a bond to one of its atoms is too low, by up to about half where that atom is much the lighter.", "search": "The learned potential PET-MAD relaxed 32 starts, which were made by docking it at random sites. Another learned potential relaxed 48 more starts. DFT relaxed 2 of the proposed structures.", "known_errors": ["Against 9 binding energies of H, O and small molecules on Ru, Rh and Ir, derived from measurements, the mean absolute error was 0.33 eV (29% of the mean size) in rev-vdW-DF2, 0.49 (43%) in r²SCAN+rVV10, 0.33 (29%) in optB88-vdW and 0.29 (25%) in RPBE. In rev-vdW-DF2, all of them were too strong. RPBE's error is mostly that of NH₃ and two alkanes, which it binds too weakly or not at all. In rev-vdW-DF2, 7 differences between them of over 0.2 eV (0.61 on average) were 25% off, and 100% had the right sign. So rev-vdW-DF2 missed our pass mark (0.2 eV and 25%, with differences under 50% off and 85% right in sign). Trends between faces are barely tested. No measured case had a halogen, a precursor or a large ligand, or was on Mo or a compound.", "A random 75 early fragments were searched again, about three times as hard and from another seed. In rev-vdW-DF2 that found a state over 0.1 eV lower (3% of a mean formation energy) in 6 of them, by at most 0.8 eV. The larger ones among them had had about 50 to 65 starts on PET-MAD, where later ones have 112."], "adsorption_energy_eV": {"reaction": "F(g) → F*", "unpaired_electrons_in_the_gas": 1, "rev-vdW-DF2": -5.38, "r²SCAN+rVV10": -5.29, "optB88-vdW": -5.34, "RPBE": -4.86, "range": "0.52 eV, 10% of their mean size (0.09 eV without RPBE)", "signs": "agree"}, "formation_energy_eV": {"reaction": "HF(g) → F* + 0.5 H2(g)", "rev-vdW-DF2": -1.48, "r²SCAN+rVV10": -1.62, "optB88-vdW": -1.55, "RPBE": -1.18, "range": "0.44 eV, 30% of their mean size (0.14 eV without RPBE)", "signs": "agree"}, "desorption": {"about": "Whole, by detailed balance with an ideal gas, assuming that every collision sticks with no barrier, on 15 sites a nm². It may react sooner. The adsorbate's atoms vibrate harmonically on a rigid slab, with imaginary modes and those under 50 cm⁻¹ raised to that, which understates the entropy of what is loosely bound.", "°C": [200, 300, 400], "rev-vdW-DF2_zero_point_change_on_adsorbing_eV": 0.05, "free_energy_of_adsorption_at_10_Pa_eV": {"rev-vdW-DF2": [-4.35, -4.13, -3.92], "r²SCAN+rVV10": [-4.26, -4.05, -3.84], "optB88-vdW": [-4.31, -4.1, -3.89], "RPBE": [-3.83, -3.62, -3.4]}, "log10_rate_constant_per_s": {"rev-vdW-DF2": [-42.0, -32.1, -25.2], "r²SCAN+rVV10": [-41.1, -31.4, -24.6], "optB88-vdW": [-41.7, -31.8, -24.9], "RPBE": [-36.5, -27.6, -21.3], "range": [5.5, 4.5, 3.9], "range_without_RPBE": [0.9, 0.7, 0.6]}}, "in_rev-vdW-DF2": {"bonded": "F to 1 Si and 1 Zr", "bonds_to_the_slab_Å": {"F1–Si(s)": [1.73], "F1–Zr(s)": [2.37]}, "bader_charge_e": -0.86, "work_function_eV": {"clean": 4.95, "with_it": 4.92}, "d_band_centre_of_the_bonded_atoms_when_clean_eV": 1.31, "largest_move_of_a_slab_atom_Å": 0.28, "wavenumbers_cm-1": "164 187 472", "poses_and_their_eV_above_it_on_the_structures_mesh": [["F to 1 Si and 1 Zr", 0.0], ["F to 1 Si", 0.43]], "structure_Å": "F1 0.00 0.00 0.65; Zr(s) -1.35 0.90 -1.07; Si(s) 0.96 -0.65 -0.64"}, "run_times": ["a search for a fragment's poses with the learned potential PET-MAD (55 atoms): 49 s on 16 vCPUs (Intel Xeon).", "relaxations with a learned potential, and not DFT (55 atoms): 5 s on one shared H100.", "rev-vdW-DF2 relaxation of a slab, 3 runs (54 to 55 atoms): 18 to 34 s each on 16 vCPUs (AMD EPYC).", "rev-vdW-DF2 single point on a slab, with a search for lower electronic states, 3 runs (54 to 55 atoms): 11 to 262 s each on 16 vCPUs (AMD EPYC, Intel Xeon).", "r²SCAN+rVV10 single point on a slab, with a search for lower electronic states, 2 runs (54 to 55 atoms): 52 to 105 s each on 16 vCPUs (AMD EPYC, Intel Xeon).", "optB88-vdW single point on a slab, with a search for lower electronic states, 2 runs (54 to 55 atoms): 50 to 78 s each on 16 vCPUs (Intel Xeon).", "RPBE single point on a slab, with a search for lower electronic states, 2 runs (54 to 55 atoms): 16 to 50 s each on 16 vCPUs (AMD EPYC, Intel Xeon).", "rev-vdW-DF2 force constants of an adsorbate by finite differences in the DFT code (55 atoms): 61 s on 16 vCPUs (Intel Xeon)."]}